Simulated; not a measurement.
{"formula": "Ta2Pt3S8", "space_group": "Pbam", "property": "vacancy", "of": {"defect": "Pt vacancy", "site": ["Pt", "2a", 0, 0, 0], "charge": 0}, "method": {"name": "r²SCAN supercell, relaxed in a fixed cell", "program": "dft", "known_error": "In 25 pure metals the vacancy's energy was 0.3 eV from the measured one on average and up to 1.1 eV off, and five vacancies other than O's in compounds with a gap were 0.2 to 1.1 eV too low; no alloy or metallic compound was checked, and of magnetic compounds only two oxides, whose O vacancies were 0.3 and 0.9 eV too high."}, "notes": ["It is in a supercell of 78 atoms that repeats every 10.4 Å.", "In the compound the chemical potential of Pt is at most its element's, and wherever it is lower, the vacancy costs less by as much.", "Only the neutral defect was calculated, though in a crystal with a gap a charged one may cost less.", "An element's sites are numbered in the order in which the structure lists them.", "The values leave out spin–orbit coupling."], "structure": {"cell": {"a": 10.618, "b": 14.634, "c": 3.46}, "sites": [["Pt", "2a", 0, 0, 0], ["Pt", "4g", 0.1416, 0.2751, 0], ["Ta", "4h", 0.199, 0.8761, 0.5], ["S", "4g", 0.0321, 0.8427, 0], ["S", "4g", 0.2204, 0.9982, 0], ["S", "4h", 0.0703, 0.372, 0.5], ["S", "4h", 0.2362, 0.7107, 0.5]], "relaxed_in": "r²SCAN", "starting_structure": "a calculated one from the Materials Project"}, "values": {"formation_energy_with_its_atom_put_in_its_element_eV": 2.85, "the_same_with_no_atom_moved_eV": 3.15, "element_as": "fcc Pt (space group Fm-3m)", "change_of_net_moment_muB": 0.0}, "ground_state": {"method": "r²SCAN", "program": "dft", "energy_above_hull_meV_per_atom": 0, "magnetic_order": "none"}, "notes_on_the_results": {"notes": ["Of the sites that DFT relaxed, the cheapest is Pt1.", "Relaxing moves the nearest atoms: 4 S by 0.07 to 0.22 Å inwards.", "Some of its spins oppose each other, with up to 0.3 μB on one atom. The crystal's gap in r²SCAN is 0.89 eV, and the vacancy leaves 2.0 empty states in it, about 0.5 eV above the valence band.", "A learned potential (PET-OMat) gave DFT its first guesses, and found no other low minimum by pushing the atoms around this vacancy. 15 further starting structures for DFT had a new bond or two between the vacancy's anions, or one anion moved into the empty site. Those gave no clearly lower form. Also relaxed: Pt1 from a starting structure with bonded anions, 0.08 eV higher (its largest move is S's 0.54 Å, its shortest new contact is S–S at 2.15 Å and its highest filled level lies about 0.3 eV above the valence band); Pt2 from a pushed guess, 0.09 eV higher (its largest move is S's 0.69 Å and its shortest new contact is S–S at 2.08 Å); Pt2 from its first guess, 0.51 eV higher (its largest move is S's 0.17 Å); Pt2 from a starting structure with bonded anions, 1.24 eV higher; Pt2 from a starting structure with an anion in the empty site, 2.03 eV higher. A hybrid might put the form with bonded anions lowest, since a functional without exact exchange favours holes that are spread out. HSE with 34.5% exact exchange and spin–orbit coupling puts the Te–Te pair of CdTe's Cd vacancy 0.52 eV under the tetrahedral form (Kavanagh et al., arXiv:2103.00984).", "The remaining notes are on the crystal's structure and ground state.", "At its size, the gap in r²SCAN is typically 20 to 40% too narrow, by our tests, and can be under half the real one."]}, "run_times": {"this_property": ["The learned potential PET-OMat, relaxations of a supercell with a vacancy (77 atoms, 2 defect positions): 55 s on 16 vCPUs (AMD EPYC).", "r²SCAN relaxation in a fixed cell, 37 runs (8 k-points): from 25 s (78 atoms, 4 steps) to 2.3 min (77 atoms, spin-polarised, 6 steps) on 16 vCPUs (AMD EPYC), summing to 46 min.", "r²SCAN single point, 56 runs: from 12 s (26 atoms, 72 k-points) to 2.4 min (77 atoms, 24 k-points, spin-polarised) on 16 vCPUs (AMD EPYC), summing to 53 min.", "Together these used 27 vCPU-hours.", "Its runs, timed or not, include those on the perfect crystal, but not any shared ones behind its element's energy."]}}